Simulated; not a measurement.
{"material": "amorphous Ba₀.₇Ta₀.₃O₁.₄₅ on Si₃Ge", "family": "amorphous insulators on silicon, germanium and other cubic channels", "design": {"channel": "Si3Ge", "host": "Ba", "guest": "Ta", "share": 0.3, "nitrogen": 0}, "what": "one periodic stack of amorphous Ba₀.₇Ta₀.₃O₁.₄₅ and Si₃Ge(001), with two interfaces", "formula": "Ba28Ta12Ge24O74Si64", "method": "A stack is periodic, with two abrupt interfaces on Si₃Ge(001), and has no native oxide, interlayer, hydrogen or fixed charge. The insulator has just enough extra anions to take the electrons of the faces' cut bonds. The channel is an unstrained, ordered cell of eight atoms, and not a random alloy. The insulator was melted and quenched between the faces by the learned potential PET-MAD, with every mass set to 25 u, under restraints that keep the channel whole, its back bonds free of anions, the anions apart and the film unpolarised. Then r²SCAN relaxed it for up to about eight steps at one k-point, with the channel's inner planes held, and lined up the two sides by the potentials at their atoms. The insulator's edges are medians over 6 cells of the glass alone, which PET-MAD quenched and r²SCAN relaxed. They are from PBE0 with 1/ε∞ of exact exchange, in one snapshot of PET-MAD's zero-point and 300 K vibrations. The channel's edges are HSE06's at r²SCAN's lattice, with the valence edge raised as spin–orbit coupling raises r²SCAN's. The code is our DFT code, but for the channel's lattice and spin–orbit shift and the glass's ε∞, which are VASP's.", "check_against_measurements": {"summary": "This method failed its check, against internal photoemission from one group on 12 channels and photoemission from seven groups on silicon. Between channels, a change in the insulator's conduction edge over the channel's valence edge was 0.68 eV off (root mean square), where 0.5 was allowed and predicting no change gives 0.70. A change of insulator was 0.69 eV off for electrons, against 0.64, and 0.87 for holes, against 0.92. Without silica, both were about twice as far off as predicting no change. Against internal photoemission, the conduction edges of insulators other than silica lay 0.5 eV too low on silicon, on average, and 0.5 eV too high on germanium. Barriers for holes were 0.7 eV too high on average, and Al₂O₃'s and HfO₂'s on silicon 0.9 to 2.3 eV too high. Nine of the alloy channels weren't compared, SiGe among them. The channel's gap, which the barrier for electrons subtracts, is unchecked, as are the density, the permittivity and the bonds.", "properties": {}}, "caveats": ["The potential feels no long-range field, and it sets where the ions near the interface end up, and so the interface's dipole. Melting eight pairs again in r²SCAN moved their mean barriers by up to 0.7 eV, and the standard errors leave that out.", "A stack has a gap if r²SCAN gives it over 0.3 eV at its one k-point. The others are averaged in, and the mean is unsound if they are the majority.", "By our own rule, a cell is partly crystallised if its cations' strongest Bragg peak is over half a perfect crystal's. Glassy ones have 0.15 to 0.4 of it, and some lie between.", "The hybrid's gaps of these glasses can miss those of real films by about 2 eV either way. Silica's is 9.9 eV against a measured 8.9 (Afanas'ev and Stesmans, 2000)."], "this_stack": {"electron_barrier_ev": 2.623, "hole_barrier_ev": 1.572, "r2scan_gap_at_one_k_point_ev": 0.323}, "mean_of_all_stacks": {"electron_barrier_ev": 1.766, "hole_barrier_ev": 2.428, "percent_with_a_gap": 80.0}, "partly_crystallised": false, "strongest_bragg_peak_of_the_cations": 0.21, "mean_atom_of_the_channel_faces": {"bonds_to_insulator_anions": 1.875, "bonds_to_insulator_cations": 0.0, "bonds_along_the_face": 0.125, "share_with_under_four_bonds": 0.0}, "largest_force_left_ev_angstrom": 0.096, "quench_ps": 13.8, "structure_from_learned_potential": {"lattice_angstrom": [[10.99, 0.0, 0.0], [0.0, 10.99, 0.0], [0.0, 0.0, 34.952]], "sites_fractional": [["Si", 0.9768, 0.9722, 0.39], ["Si", 0.2665, 0.2612, 0.395], ["Si", 0.9496, 0.4554, 0.3926], ["Si", 0.2757, 0.7558, 0.3971], ["Si", 0.4848, 0.9677, 0.3967], ["Si", 0.7942, 0.2893, 0.3904], ["Si", 0.4696, 0.4763, 0.3969], ["Si", 0.7701, 0.7627, 0.3962], ["Ge", 0.1183, 0.3688, 0.3565], ["Si", 0.38, 0.119, 0.3576], ["Ge", 0.1272, 0.8599, 0.3563], ["Si", 0.3767, 0.6206, 0.3544], ["Ge", 0.621, 0.3724, 0.3568], ["Si", 0.8761, 0.1249, 0.3532], ["Ge", 0.6233, 0.8638, 0.3552], ["Si", 0.8736, 0.6211, 0.3552], ["Si", 0.0001, 0.2467, 0.314], ["Ge", 0.2487, 0.9991, 0.3164], ["Si", 0.9982, 0.7436, 0.315], ["Ge", 0.2457, 0.4988, 0.3155], ["Si", 0.499, 0.2454, 0.316], ["Ge", 0.7454, 0.9986, 0.315], ["Si", 0.4985, 0.7443, 0.3144], ["Ge", 0.7445, 0.501, 0.3148], ["Si", 0.1236, 0.1264, 0.2751], ["Si", 0.3764, 0.3736, 0.2751], ["Si", 0.1236, 0.6264, 0.2751], ["Si", 0.3764, 0.8736, 0.2751], ["Si", 0.6236, 0.1264, 0.2751], ["Si", 0.8764, 0.3736, 0.2751], ["Si", 0.6236, 0.6264, 0.2751], ["Si", 0.8764, 0.8736, 0.2751], ["Si", 0.9986, 0.0014, 0.2367], ["Si", 0.2514, 0.2486, 0.2367], ["Si", 0.9986, 0.5014, 0.2367], ["Si", 0.2514, 0.7486, 0.2367], ["Si", 0.4986, 0.0014, 0.2367], ["Si", 0.7514, 0.2486, 0.2367], ["Si", 0.4986, 0.5014, 0.2367], ["Si", 0.7514, 0.7486, 0.2367], ["Ge", 0.1236, 0.3736, 0.1974], ["Si", 0.3764, 0.1264, 0.1974], ["Ge", 0.1236, 0.8736, 0.1974], ["Si", 0.3764, 0.6264, 0.1974], ["Ge", 0.6236, 0.3736, 0.1974], ["Si", 0.8764, 0.1264, 0.1974], ["Ge", 0.6236, 0.8736, 0.1974], ["Si", 0.8764, 0.6264, 0.1974], ["Si", 0.9986, 0.2486, 0.1572], ["Ge", 0.2514, 0.0014, 0.1572], ["Si", 0.9986, 0.7486, 0.1572], ["Ge", 0.2514, 0.5014, 0.1572], ["Si", 0.4986, 0.2486, 0.1572], ["Ge", 0.7514, 0.0014, 0.1572], ["Si", 0.4986, 0.7486, 0.1572], ["Ge", 0.7514, 0.5014, 0.1572], ["Si", 0.1236, 0.1264, 0.1179], ["Si", 0.3764, 0.3736, 0.1179], ["Si", 0.1236, 0.6264, 0.1179], ["Si", 0.3764, 0.8736, 0.1179], ["Si", 0.6236, 0.1264, 0.1179], ["Si", 0.8764, 0.3736, 0.1179], ["Si", 0.6236, 0.6264, 0.1179], ["Si", 0.8764, 0.8736, 0.1179], ["Si", 0.0004, 0.0003, 0.0777], ["Si", 0.2508, 0.2485, 0.0768], ["Si", 0.0079, 0.4944, 0.08], ["Si", 0.2512, 0.7482, 0.0783], ["Si", 0.4919, 0.0054, 0.0807], ["Si", 0.7484, 0.2509, 0.0781], ["Si", 0.4988, 0.5007, 0.0768], ["Si", 0.7545, 0.7452, 0.0807], ["Ge", 0.1278, 0.374, 0.0354], ["Si", 0.3708, 0.1203, 0.0368], ["Ge", 0.1202, 0.8667, 0.0373], ["Si", 0.3771, 0.6288, 0.0371], ["Ge", 0.614, 0.3651, 0.0353], ["Si", 0.8832, 0.1354, 0.0391], ["Ge", 0.6186, 0.8713, 0.0465], ["Si", 0.8841, 0.6197, 0.0435], ["Si", 0.9828, 0.2727, 0.9953], ["Ge", 0.2586, 0.9737, 0.9938], ["Si", 0.0133, 0.7182, 0.9995], ["Ge", 0.2422, 0.52, 0.9924], ["Si", 0.512, 0.213, 0.995], ["Ge", 0.7321, 0.0099, 0.0077], ["Si", 0.4905, 0.7741, 0.0018], ["Ge", 0.7766, 0.4816, 0.0024], ["Ba", 0.4552, 0.1641, 0.5478], ["O", 0.7193, 0.713, 0.4356], ["O", 0.8721, 0.5795, 0.8265], ["O", 0.0263, 0.0326, 0.4289], ["O", 0.0475, 0.1004, 0.8566], ["Ba", 0.1966, 0.5491, 0.5841], ["Ba", 0.2763, 0.7482, 0.9176], ["O", 0.931, 0.7621, 0.9627], ["O", 0.9481, 0.8369, 0.7947], ["O", 0.039, 0.206, 0.9598], ["O", 0.885, 0.3774, 0.982], ["O", 0.6614, 0.2751, 0.6785], ["Ba", 0.0484, 0.8973, 0.625], ["O", 0.1449, 0.0061, 0.7472], ["O", 0.6276, 0.6097, 0.5263], ["Ta", 0.122, 0.1008, 0.4724], ["Ta", 0.8318, 0.7149, 0.7971], ["O", 0.3178, 0.2943, 0.6744], ["O", 0.8134, 0.6448, 0.7497], ["O", 0.4823, 0.4918, 0.5937], ["O", 0.874, 0.192, 0.7067], ["O", 0.4174, 0.1071, 0.6263], ["Ta", 0.4134, 0.3779, 0.7805], ["Ta", 0.2731, 0.1968, 0.6334], ["O", 0.1811, 0.799, 0.5629], ["Ba", 0.7275, 0.48, 0.4674], ["O", 0.233, 0.3034, 0.5933], ["O", 0.7639, 0.5737, 0.9599], ["O", 0.248, 0.7739, 0.7693], ["O", 0.681, 0.1047, 0.5321], ["O", 0.5455, 0.4275, 0.7511], ["Ba", 0.5405, 0.0027, 0.9194], ["Ba", 0.7676, 0.0514, 0.4634], ["Ba", 0.9487, 0.6468, 0.6858], ["O", 0.421, 0.2081, 0.7822], ["Ba", 0.1492, 0.8991, 0.8266], ["O", 0.2706, 0.4155, 0.756], ["Ba", 0.4919, 0.1463, 0.7112], ["O", 0.3967, 0.4709, 0.8258], ["O", 0.1515, 0.8, 0.686], ["Ba", 0.9627, 0.5439, 0.8955], ["O", 0.5541, 0.9967, 0.4354], ["Ba", 0.4965, 0.7589, 0.4762], ["O", 0.8043, 0.8237, 0.6714], ["O", 0.2036, 0.2123, 0.4341], ["Ba", 0.7628, 0.0423, 0.6609], ["O", 0.3935, 0.8709, 0.9833], ["O", 0.6203, 0.1118, 0.9883], ["Ba", 0.7202, 0.6801, 0.6136], ["Ba", 0.5141, 0.4677, 0.6688], ["Ba", 0.1881, 0.4828, 0.4713], ["O", 0.7785, 0.8644, 0.5237], ["Ba", 0.564, 0.6434, 0.8575], ["O", 0.7564, 0.5008, 0.6621], ["Ba", 0.1694, 0.5655, 0.8072], ["O", 0.3576, 0.5746, 0.522], ["O", 0.6778, 0.7769, 0.8075], ["O", 0.5295, 0.1591, 0.8661], ["O", 0.2082, 0.0433, 0.5801], ["O", 0.1171, 0.6306, 0.9803], ["Ba", 0.381, 0.343, 0.8943], ["O", 0.4423, 0.8319, 0.8726], ["Ba", 0.5402, 0.0097, 0.8082], ["Ta", 0.8241, 0.341, 0.6738], ["Ba", 0.0146, 0.2366, 0.57], ["O", 0.9665, 0.4889, 0.4368], ["Ba", 0.9592, 0.0307, 0.9249], ["O", 0.3949, 0.9154, 0.5303], ["Ta", 0.5004, 0.5074, 0.5414], ["O", 0.3621, 0.3724, 0.4061], ["O", 0.3819, 0.9255, 0.7074], ["O", 0.1106, 0.938, 0.4964], ["Ta", 0.7527, 0.7465, 0.9514], ["O", 0.8878, 0.289, 0.6282], ["O", 0.2037, 0.9709, 0.9473], ["O", 0.9621, 0.6927, 0.6025], ["O", 0.2983, 0.5076, 0.9462], ["O", 0.3761, 0.8661, 0.4066], ["O", 0.7205, 0.1904, 0.8139], ["O", 0.9933, 0.2722, 0.7907], ["O", 0.125, 0.6992, 0.8657], ["Ta", 0.7412, 0.9769, 0.5608], ["O", 0.1295, 0.376, 0.8583], ["Ta", 0.2308, 0.8761, 0.7268], ["O", 0.5263, 0.7022, 0.6581], ["Ba", 0.972, 0.7159, 0.5314], ["O", 0.7535, 0.9228, 0.9638], ["O", 0.7586, 0.2631, 0.4341], ["Ba", 0.4115, 0.8636, 0.6289], ["O", 0.5171, 0.5341, 0.4355], ["O", 0.7535, 0.7471, 0.9006], ["O", 0.0004, 0.1826, 0.4948], ["O", 0.1394, 0.1181, 0.6538], ["O", 0.9413, 0.4211, 0.7076], ["Ba", 0.7878, 0.3974, 0.7711], ["Ba", 0.6218, 0.7785, 0.7188], ["O", 0.5337, 0.3616, 0.5177], ["Ta", 0.0144, 0.2618, 0.8432], ["O", 0.8725, 0.3187, 0.8655], ["Ba", 0.8619, 0.0547, 0.7654], ["O", 0.8815, 0.0244, 0.587], ["O", 0.0721, 0.5038, 0.5312], ["O", 0.2409, 0.6893, 0.4355], ["O", 0.4551, 0.2387, 0.9545], ["O", 0.6301, 0.9219, 0.597], ["O", 0.6514, 0.0019, 0.7392], ["O", 0.7472, 0.1244, 0.9013], ["Ba", 0.1113, 0.2509, 0.7207], ["O", 0.623, 0.3923, 0.8751], ["Ta", 0.2318, 0.9419, 0.5384], ["Ta", 0.6865, 0.2363, 0.8655], ["O", 0.2537, 0.1178, 0.5064], ["O", 0.8663, 0.8788, 0.4037], ["O", 0.5786, 0.7379, 0.9654]]}, "structure_after_r2scan": {"lattice_angstrom": [[10.99, 0.0, 0.0], [0.0, 10.99, 0.0], [0.0, 0.0, 34.952]], "sites_fractional": [["Si", 0.9787, 0.9773, 0.3914], ["Si", 0.2681, 0.2664, 0.3952], ["Si", 0.9497, 0.4588, 0.3943], ["Si", 0.2777, 0.7594, 0.3972], ["Si", 0.4858, 0.973, 0.3967], ["Si", 0.7953, 0.2958, 0.3922], ["Si", 0.4716, 0.48, 0.3973], ["Si", 0.7719, 0.7665, 0.3971], ["Ge", 0.1182, 0.373, 0.3565], ["Si", 0.38, 0.1226, 0.3572], ["Ge", 0.1278, 0.8644, 0.3565], ["Si", 0.3777, 0.623, 0.3541], ["Ge", 0.6223, 0.3739, 0.3565], ["Si", 0.8759, 0.1295, 0.3541], ["Ge", 0.6249, 0.8675, 0.3547], ["Si", 0.8751, 0.6232, 0.3555], ["Si", 0.0009, 0.248, 0.3144], ["Ge", 0.2505, 0.0006, 0.3164], ["Si", 0.9993, 0.7455, 0.3158], ["Ge", 0.2474, 0.5002, 0.3158], ["Si", 0.4998, 0.2472, 0.3162], ["Ge", 0.7486, 0.0014, 0.3155], ["Si", 0.4999, 0.7459, 0.3146], ["Ge", 0.7467, 0.5027, 0.3151], ["Si", 0.1236, 0.1264, 0.2751], ["Si", 0.3764, 0.3736, 0.2751], ["Si", 0.1236, 0.6264, 0.2751], ["Si", 0.3764, 0.8736, 0.2751], ["Si", 0.6236, 0.1264, 0.2751], ["Si", 0.8764, 0.3736, 0.2751], ["Si", 0.6236, 0.6264, 0.2751], ["Si", 0.8764, 0.8736, 0.2751], ["Si", 0.9986, 0.0014, 0.2367], ["Si", 0.2514, 0.2486, 0.2367], ["Si", 0.9986, 0.5014, 0.2367], ["Si", 0.2514, 0.7486, 0.2367], ["Si", 0.4986, 0.0014, 0.2367], ["Si", 0.7514, 0.2486, 0.2367], ["Si", 0.4986, 0.5014, 0.2367], ["Si", 0.7514, 0.7486, 0.2367], ["Ge", 0.1236, 0.3736, 0.1974], ["Si", 0.3764, 0.1264, 0.1974], ["Ge", 0.1236, 0.8736, 0.1974], ["Si", 0.3764, 0.6264, 0.1974], ["Ge", 0.6236, 0.3736, 0.1974], ["Si", 0.8764, 0.1264, 0.1974], ["Ge", 0.6236, 0.8736, 0.1974], ["Si", 0.8764, 0.6264, 0.1974], ["Si", 0.9986, 0.2486, 0.1572], ["Ge", 0.2514, 0.0014, 0.1572], ["Si", 0.9986, 0.7486, 0.1572], ["Ge", 0.2514, 0.5014, 0.1572], ["Si", 0.4986, 0.2486, 0.1572], ["Ge", 0.7514, 0.0014, 0.1572], ["Si", 0.4986, 0.7486, 0.1572], ["Ge", 0.7514, 0.5014, 0.1572], ["Si", 0.1236, 0.1264, 0.1179], ["Si", 0.3764, 0.3736, 0.1179], ["Si", 0.1236, 0.6264, 0.1179], ["Si", 0.3764, 0.8736, 0.1179], ["Si", 0.6236, 0.1264, 0.1179], ["Si", 0.8764, 0.3736, 0.1179], ["Si", 0.6236, 0.6264, 0.1179], ["Si", 0.8764, 0.8736, 0.1179], ["Si", 0.9989, 0.002, 0.0783], ["Si", 0.2502, 0.25, 0.0774], ["Si", 0.0083, 0.4949, 0.0805], ["Si", 0.2503, 0.75, 0.0787], ["Si", 0.4912, 0.0066, 0.0809], ["Si", 0.7466, 0.2528, 0.0783], ["Si", 0.4989, 0.5015, 0.0772], ["Si", 0.7537, 0.7465, 0.0812], ["Ge", 0.1288, 0.3767, 0.0359], ["Si", 0.3713, 0.1245, 0.0374], ["Ge", 0.12, 0.8713, 0.0383], ["Si", 0.379, 0.6329, 0.0381], ["Ge", 0.6152, 0.3706, 0.0349], ["Si", 0.8816, 0.1366, 0.0399], ["Ge", 0.6208, 0.8747, 0.047], ["Si", 0.8847, 0.6228, 0.0449], ["Si", 0.9812, 0.2753, 0.9974], ["Ge", 0.2595, 0.9793, 0.9954], ["Si", 0.0132, 0.7219, 0.0016], ["Ge", 0.2428, 0.5265, 0.9944], ["Si", 0.5119, 0.2181, 0.9959], ["Ge", 0.7311, 0.0152, 0.0083], ["Si", 0.4911, 0.7806, 0.0031], ["Ge", 0.7789, 0.4876, 0.0038], ["Ba", 0.4669, 0.181, 0.548], ["O", 0.7208, 0.7197, 0.4367], ["O", 0.8559, 0.621, 0.8284], ["O", 0.0267, 0.0356, 0.4308], ["O", 0.0605, 0.1354, 0.8579], ["Ba", 0.2119, 0.575, 0.5867], ["Ba", 0.2779, 0.7568, 0.92], ["O", 0.9303, 0.7676, 0.9652], ["O", 0.9452, 0.8861, 0.8028], ["O", 0.0379, 0.2075, 0.9621], ["O", 0.8838, 0.3801, 0.9842], ["O", 0.6759, 0.3209, 0.6776], ["Ba", 0.059, 0.9347, 0.6243], ["O", 0.1461, 0.0447, 0.7472], ["O", 0.6277, 0.6358, 0.5264], ["Ta", 0.1252, 0.1092, 0.4739], ["Ta", 0.8322, 0.7614, 0.7993], ["O", 0.3228, 0.3377, 0.6707], ["O", 0.8324, 0.6971, 0.7508], ["O", 0.4791, 0.5347, 0.5955], ["O", 0.8894, 0.2381, 0.7055], ["O", 0.4362, 0.1452, 0.6299], ["Ta", 0.4269, 0.4216, 0.7793], ["Ta", 0.2858, 0.2288, 0.6318], ["O", 0.1977, 0.8196, 0.5646], ["Ba", 0.7277, 0.4884, 0.4701], ["O", 0.245, 0.3272, 0.5897], ["O", 0.764, 0.5815, 0.9618], ["O", 0.2461, 0.8112, 0.77], ["O", 0.6943, 0.1318, 0.5299], ["O", 0.5625, 0.4804, 0.7534], ["Ba", 0.5464, 0.0172, 0.9175], ["Ba", 0.7714, 0.0557, 0.4633], ["Ba", 0.9642, 0.6892, 0.6854], ["O", 0.4333, 0.2523, 0.7785], ["Ba", 0.1565, 0.931, 0.8291], ["O", 0.2877, 0.4632, 0.7536], ["Ba", 0.5025, 0.1902, 0.707], ["O", 0.4023, 0.502, 0.8265], ["O", 0.17, 0.8418, 0.6853], ["Ba", 0.9603, 0.5739, 0.8944], ["O", 0.5546, 0.0008, 0.4356], ["Ba", 0.4922, 0.767, 0.4746], ["O", 0.8225, 0.8688, 0.6702], ["O", 0.2059, 0.2175, 0.4342], ["Ba", 0.7758, 0.0894, 0.6601], ["O", 0.3937, 0.8771, 0.9852], ["O", 0.619, 0.1157, 0.9888], ["Ba", 0.732, 0.7236, 0.6139], ["Ba", 0.526, 0.513, 0.6701], ["Ba", 0.1896, 0.4892, 0.4736], ["O", 0.8048, 0.8937, 0.5274], ["Ba", 0.5719, 0.6665, 0.8556], ["O", 0.7677, 0.5486, 0.6644], ["Ba", 0.1803, 0.5972, 0.8077], ["O", 0.3616, 0.5883, 0.5209], ["O", 0.675, 0.821, 0.8055], ["O", 0.5381, 0.18, 0.8647], ["O", 0.2469, 0.0596, 0.5824], ["O", 0.1169, 0.6348, 0.9826], ["Ba", 0.391, 0.3632, 0.8952], ["O", 0.4463, 0.8387, 0.8794], ["Ba", 0.5537, 0.0531, 0.8009], ["Ta", 0.8381, 0.3882, 0.6742], ["Ba", 0.0183, 0.2909, 0.5667], ["O", 0.9688, 0.4931, 0.4383], ["Ba", 0.9619, 0.0428, 0.9225], ["O", 0.4091, 0.9292, 0.5278], ["Ta", 0.5046, 0.5326, 0.5432], ["O", 0.3641, 0.3767, 0.4061], ["O", 0.394, 0.9681, 0.7136], ["O", 0.1194, 0.9496, 0.499], ["Ta", 0.7525, 0.7543, 0.9526], ["O", 0.9073, 0.3436, 0.6286], ["O", 0.2016, 0.9756, 0.9494], ["O", 0.9748, 0.7245, 0.6042], ["O", 0.2995, 0.5136, 0.9485], ["O", 0.3775, 0.8706, 0.4052], ["O", 0.7294, 0.2227, 0.8132], ["O", 0.0056, 0.3091, 0.7911], ["O", 0.1249, 0.7277, 0.8663], ["Ta", 0.7592, 0.0135, 0.5613], ["O", 0.1332, 0.4127, 0.8593], ["Ta", 0.2385, 0.9171, 0.7281], ["O", 0.5403, 0.7443, 0.6586], ["Ba", 0.9877, 0.737, 0.5333], ["O", 0.7551, 0.9312, 0.9642], ["O", 0.7589, 0.2713, 0.4359], ["Ba", 0.4176, 0.9031, 0.6313], ["O", 0.5208, 0.5373, 0.4358], ["O", 0.7569, 0.7569, 0.9019], ["O", 0.0046, 0.1939, 0.4956], ["O", 0.1573, 0.1477, 0.6543], ["O", 0.9519, 0.4668, 0.7098], ["Ba", 0.8026, 0.4424, 0.7721], ["Ba", 0.6423, 0.8223, 0.7177], ["O", 0.5485, 0.3837, 0.5232], ["Ta", 0.0232, 0.2949, 0.8437], ["O", 0.8786, 0.3498, 0.865], ["Ba", 0.8808, 0.0965, 0.7636], ["O", 0.8931, 0.0718, 0.5884], ["O", 0.0768, 0.5124, 0.5345], ["O", 0.2466, 0.6947, 0.4363], ["O", 0.4553, 0.2444, 0.9552], ["O", 0.6438, 0.9637, 0.5968], ["O", 0.669, 0.0497, 0.735], ["O", 0.7565, 0.1471, 0.9004], ["Ba", 0.1246, 0.2933, 0.7191], ["O", 0.6272, 0.413, 0.8771], ["Ta", 0.2495, 0.9607, 0.5391], ["Ta", 0.6938, 0.2602, 0.8653], ["O", 0.2584, 0.1332, 0.5072], ["O", 0.8693, 0.8812, 0.4035], ["O", 0.5789, 0.7441, 0.9669]]}, "definitions": "The barrier for holes is the channel's valence edge less the insulator's, and that for electrons is the insulator's conduction edge less the channel's. By our own rule, the glass's valence edge passes over one filled level for every 20 anions, which in oxides usually puts it 0.2 to 0.7 eV under the highest, and with nitrogen can put it further. Its conduction edge passes over up to as many empty levels that are spread over fewer than ten atoms.", "run_times": ["r²SCAN and HSE06 on the channel's crystal in our DFT code (8 atoms): 120 s on 16 vCPUs (Intel Xeon).", "melt, quench and vibrations of the glass with PET-MAD, 6 runs (98 atoms): 1,213 to 2,174 s each on 4 vCPUs (AMD EPYC, Intel Xeon).", "r²SCAN relaxation of the glass in our DFT code, 6 runs (98 atoms): 298 to 1,382 s each on 16 vCPUs (Intel Xeon).", "levels of the glass in our DFT code, once with HSE06 and twice with dielectric-dependent PBE0, 6 runs (98 atoms): 363 to 659 s each on 16 vCPUs (AMD EPYC, Intel Xeon).", "melt and quench of the insulator on the channel with PET-MAD, 10 runs (202 atoms): 482 to 1,589 s each on 16 vCPUs (AMD EPYC, Intel Xeon).", "r²SCAN relaxation of the stack in our DFT code, 10 runs (202 atoms): 162 to 813 s each on 16 vCPUs (AMD EPYC, Intel Xeon)."]}